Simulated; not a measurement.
{"formula": "AgV2Te4", "space_group": "I4_1/amd", "property": "relaxed structure and formation energy", "method": {"name": "r²SCAN+rVV10", "program": "dft"}, "notes": ["A learned potential took the relaxation's first steps, and DFT finished it. No distortion of lower symmetry was looked for, except any that an order of spins or orbitals brings, so the crystal may be unstable against one.", "The values with spin–orbit coupling rest on a further run, with no atom moved and the spins started along c. All the others leave it out.", "The hull is built from a list of measured and predicted phases of these elements, in the same method. Most of those were relaxed by a learned potential and then loosely by DFT, which in a few left the potential's cell as it was.", "In our tests the cohesive energies of 22 transition metals missed by 0.4 eV per atom on average, and a compound carries its elements' errors in proportion.", "The states at the Fermi level are averaged over about 0.1 eV.", "The formation energy is relative to fcc Ag, bcc V and trigonal Te.", "r²SCAN+rVV10 can give a metal moments that are too large, or that the real one lacks, and can choose the wrong order."], "structure": {"origin_choice": 2, "cell": {"a": 7.884, "c": 12.079}, "sites": [["Ag", "4a", 0, 0.75, 0.125], ["V", "8d", 0, 0, 0.5], ["Te", "16h", 0, 0.0095, 0.2709]], "relaxed_in": "r²SCAN+rVV10", "before_relaxation": {"source": "a guess, made by putting other elements into another crystal's structure, and relaxing or resizing it with learned potentials", "space_group": "Fd-3m", "origin_choice": 2, "cell": {"a": 11.54}, "sites": [["Ag", "8a", 0.125, 0.125, 0.125], ["V", "16d", 0.5, 0.5, 0.5], ["Te", "32e", 0.2608, 0.2608, 0.2608]]}}, "values": {"formation_energy_eV_per_atom": -0.369, "energy_above_hull_meV_per_atom": 99, "cohesive_energy_eV_per_atom": 3.66, "band_gap_eV": 0.0, "states_at_fermi_level_per_eV_per_atom": 0.52, "unenhanced_sommerfeld_coefficient_mJ_per_K2_per_mol_of_atoms": 1.24, "density_g_per_cm3": 6.37, "volume_Å3_per_atom": 26.81, "magnetic_order": "ferromagnetic", "kind_of_order_is_decided_in_this_method": true, "net_moment_μB_per_formula_unit": 3.63, "formation_energy_with_spin_orbit_eV_per_atom": -0.368, "band_gap_with_spin_orbit_eV": 0.0, "states_at_fermi_level_with_spin_orbit_per_eV_per_atom": 0.52, "dimensions_of_bonding": 3, "is_polar": false, "nearest_neighbours_Å": {"Ag–Te": 2.7, "V–Te": 2.75}, "neighbours": {"Ag": "4 Te at 2.70 Å [AgTe₄ tetrahedron, angles 99 to 115°]", "V": "6 Te (4 at 2.75 and 2 at 2.77 Å) [VTe₆ octahedron, angles 84 to 96°]", "Te": "1 Ag at 2.70 Å and 3 V (2 at 2.75 and 1 at 2.77 Å)"}, "shortest_distances_of_other_pairs_Å": {"V–V": 3.94}, "lowest_mixture_of_other_formulas": [{"formula": "VTe2", "space_group": "Pa-3", "share_of_atoms": 0.857, "formation_energy_eV_per_atom": -0.547, "structure_is_by_analogy": true}, {"formula": "Ag", "share_of_atoms": 0.143}], "energy_above_that_mixture_meV_per_atom": 99}, "notes_on_the_results": {"notes": ["The crystal's relaxation began in space group Fd-3m with 14 atoms in the primitive cell, and didn't keep that symmetry.", "Through its 4 Te, Ag shares corners with 12 V. Through its 6 Te, V shares edges with 6 V, and corners with 6 Ag.", "No other structure of this formula was found to lie lower.", "The starting structure's symmetry leaves electrons in a partly filled degenerate level, so strains that split it were tried too, and led to this state."], "on_the_method": {"known_error": "On compounds with a large volume per atom in our tests, it missed measured formation enthalpies by 0.06 eV per atom and volumes by 1.7% on average. Its competing phases and elements may have used any of our builds. Put on one zero, their energies agreed within 0.13 meV per atom in nine of ten, but about one magnetic run in fifty ended in another state."}}, "run_times": {"relaxation_and_ground_state": ["The learned potential PET-OMat, first guess at the structure, which DFT may not use (14 atoms): 11 s on 4 vCPUs (AMD EPYC).", "r²SCAN+rVV10 single point, 9 runs (14 atoms): from 12 s (5×5×5 k-mesh, light settings) to 58 s (4×4×4 k-mesh, spin-polarised, light settings) on 4 vCPUs (Intel Xeon), summing to 4.7 min.", "r²SCAN+rVV10 single point, 19 runs (spin-polarised): from 8 s (14 atoms, 5×5×5 k-mesh, light settings) to 83 s (28 atoms, 64 k-points, light settings) on 16 vCPUs, summing to 11 min.", "r²SCAN+rVV10 relaxation, 4 runs (spin-polarised): from 27 s (14 atoms, 5×5×5 k-mesh, 5 steps) to 2.3 min (28 atoms, 60 k-points, 5 steps) on 16 vCPUs, summing to 4.6 min.", "r²SCAN+rVV10 single point with band energies (14 atoms, 245 k-points, bands at 70 k-points, spin-polarised): 54 s on 16 vCPUs (Intel Xeon).", "r²SCAN+rVV10 single point with density of states (14 atoms, 75 k-points, 600-point k-mesh for the density of states, spin-polarised): 20 s on 16 vCPUs (AMD EPYC).", "r²SCAN+rVV10+SOC single point with density of states (14 atoms, 75 k-points, 600-point k-mesh for the density of states): 60 s on 16 vCPUs (Intel Xeon).", "Together these used 5.0 vCPU-hours."]}}